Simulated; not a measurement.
{"formula": "NbO(AsO4)", "space_group": "P4/n", "property": "lattice thermal conductivity", "of": {"temperature_K": 600}, "method": {"name": "the phonons' Boltzmann equation with three-phonon, four-phonon and isotope scattering, and wave-like tunnelling between branches, on forces from r²SCAN", "program": "The DFT code, phono3py 4.13 and FourPhonon 1.3, with our own scripts for the force constants", "known_error": "In our test of r²SCAN near 300 K on 44 crystals that are bonded in three dimensions, it lay typically 13% above single crystals' measured values and 50% above polycrystals', and one in ten was off by a factor of 2."}, "notes": ["The crystal is taken as perfectly ordered, and any mixing of its elements on one kind of site, as in a solid solution, would usually lower the conductivity, and greatly if their masses differ widely.", "The conductivity is a mean over directions, for the perfect lattice as it is at 0 K, whether or not that survives to this temperature.", "The force constants were fitted to the forces in 100 randomly displaced supercells, with Born charges found by perturbation theory with r²SCAN.", "The strongest bonds set the cubic forces' share, which says little of a loosely held atom.", "The carriers' medians are weighted by the heat that each mode carries, and that of the free path needn't be the product of the other two. These medians follow whichever modes still carry the heat, so more scattering can raise them.", "Branches are counted from the lowest at each wavevector.", "The phonons' mesh has 539 wavevectors, and a listed mode's share of the heat is that of all its equivalent wavevectors together. The modes nearest Γ also stand for the longer waves that the mesh misses, so their shares, and those of the lowest frequencies, depend on the mesh.", "Tunnelling between branches is in the conductivity, and is left out of the shares of the heat and of the medians.", "An element's sites are numbered in the order in which the structure lists them.", "Wavevectors q are in the reciprocal axes of the conventional cell.", "The remaining notes are on the crystal's structure and ground state.", "In a wide-gap oxide of Ti, V, Nb, Ta, Mo or W, the gap in r²SCAN is typically 0 to 15% below the measured edge of absorption, by our tests."], "values": {"conductivity_W_per_m_K": 4.5, "conductivity_by_axis_W_per_m_K": {"a": 5.2, "b": 5.2, "c": 3.1}, "isotopically_pure_conductivity_W_per_m_K": 4.5, "conductivity_in_100_nm_grains_W_per_m_K": 3.6, "conductivity_by_axis_within_one_100_nm_grain_W_per_m_K": {"a": 4.1, "b": 4.1, "c": 2.5}, "frequency_below_which_heat_is_carried_in_100_nm_grains_cm-1": {"50%": 90, "90%": 322}, "percent_of_heat_by_the_lowest_three_branches_in_100_nm_grains": 58, "lattice_thermal_diffusivity_mm2_per_s": 1.5, "isochoric_heat_capacity_MJ_per_m3_K": 2.95, "heat_carriers": {"median_free_path_nm": 14, "median_speed_km_per_s": 3.1, "median_lifetime_ps": 4.5, "percent_of_heat_capacity_that_carries_half_the_heat": 1.3}, "frequency_below_which_heat_is_carried_cm-1": {"50%": 73, "90%": 279}, "percent_of_heat_by_frequency_cm-1": {"0 to 50": 29, "50 to 100": 36, "100 to 150": 15, "150 to 200": 6, "200 to 250": 3, "250 to 300": 3, "300 to 350": 2, "350 to 400": 1, "400 to 450": 2, "over 450": 4}, "percent_of_heat_by_branch": {"1": 23, "2": 26, "3": 17, "4": 7, "5": 4, "6": 2, "7 to 42": 21}, "modes_that_carry_the_most_heat": [{"branch": 2, "at": "q = (1/7, 0, 0)", "equivalent_wavevectors": 4, "frequency_cm-1": 24, "speed_km_per_s": 3.2, "lifetime_ps": 61, "percent_of_heat": 4.9}, {"branch": 1, "at": "q = (1/7, 0, 0)", "equivalent_wavevectors": 4, "frequency_cm-1": 24, "speed_km_per_s": 3.3, "lifetime_ps": 47, "percent_of_heat": 4.0}, {"branch": 3, "at": "q = (1/7, 0, 0)", "equivalent_wavevectors": 4, "frequency_cm-1": 43, "speed_km_per_s": 5.5, "lifetime_ps": 14, "percent_of_heat": 3.3}, {"branch": 1, "at": "q = (1/7, 0, 1/11)", "equivalent_wavevectors": 8, "frequency_cm-1": 33, "speed_km_per_s": 3.1, "lifetime_ps": 23, "percent_of_heat": 2.9}, {"branch": 2, "at": "q = (1/7, 1/7, 0)", "equivalent_wavevectors": 4, "frequency_cm-1": 45, "speed_km_per_s": 4.1, "lifetime_ps": 22, "percent_of_heat": 2.5}, {"branch": 2, "at": "q = (1/7, 1/7, 1/11)", "equivalent_wavevectors": 8, "frequency_cm-1": 51, "speed_km_per_s": 3.8, "lifetime_ps": 13, "percent_of_heat": 2.3}, {"branch": 3, "at": "q = (1/7, 0, 1/11)", "equivalent_wavevectors": 8, "frequency_cm-1": 53, "speed_km_per_s": 4.8, "lifetime_ps": 6.0, "percent_of_heat": 1.9}, {"branch": 2, "at": "q = (1/7, 0, 1/11)", "equivalent_wavevectors": 8, "frequency_cm-1": 37, "speed_km_per_s": 3.6, "lifetime_ps": 10, "percent_of_heat": 1.8}], "heat_capacity_weighted_anharmonic_linewidth_percent_of_frequency": 3.0, "cubic_forces_at_classical_thermal_displacements_percent_of_harmonic": 20, "four_phonon_percent_of_heat_carrying_phonons_scattering": 12, "tunnelling_percent_of_conductivity": 10}, "structure": {"origin_choice": 2, "cell": {"a": 6.569, "c": 4.083}, "sites": [["Nb", "2c", 0.25, 0.25, 0.2932], ["As", "2a", 0.25, 0.75, 0], ["O", "2c", 0.25, 0.25, 0.7257], ["O", "8g", 0.0464, 0.6974, 0.7675]], "relaxed_in": "r²SCAN", "starting_structure": "a calculated one, made by putting other elements into a structure from the Materials Project or the Crystallography Open Database and relaxing it with the learned potential PET-OMat"}, "ground_state": {"method": "r²SCAN", "program": "dft", "energy_above_hull_meV_per_atom": 0, "magnetic_order": "none"}, "notes_on_the_results": {"notes": ["The conductivity would be 14% higher without four-phonon scattering, and unchanged in the relaxation-time approximation.", "Our own correction for the longest sound waves, which phono3py's mesh samples poorly, gives 11% of the conductivity.", "The grains' walls are taken to scatter every phonon. The conductivity in grains includes 0.46 W/(m K) of tunnelling, which was calculated again with the walls' scattering added to the modes' widths. The values by axis within one grain include tunnelling.", "Tunnelling isn't calculated again for the mean values without four-phonon scattering and with one isotope of each element, but is held at 0.45 W/(m K).", "By the fitted force constants, the lowest optical mode at Γ is 96 cm⁻¹, moving the atoms mostly perpendicular to c, with 51% of its kinetic energy on Nb, 28% on As and 21% on O (12% on O2); and the lowest mode of the waves that double the cell, at Z, is 65 cm⁻¹, moving the atoms mostly perpendicular to c, with 37% of its kinetic energy on As, 32% on O (29% on O2) and 30% on Nb. A mode can be low because its atoms are heavy, so these shares needn't show which atom is held most loosely.", "A separate calculation of its harmonic spectrum, by frozen waves, found no imaginary mode at its own wavevectors."]}, "run_times": {"this_property": ["Drawing of randomly displaced supercells: 3 s on 4 vCPUs (AMD EPYC).", "r²SCAN single point, 84 runs: from 10 s to 70 s (both of those: 70 atoms, 4 k-points) on 4 vCPUs, summing to 34 min.", "r²SCAN single point, 20 runs: from 6 s (56 atoms, 2×2×2 k-mesh) to 42 s (70 atoms, 2×2×2 k-mesh) on 16 vCPUs, summing to 3.9 min.", "r²SCAN DFPT permittivity and Born charges with their ground state (14 atoms, 48 k-points, further k-points of its own for the field's response): 22 s on 4 vCPUs (AMD EPYC 9R45).", "phono3py and FourPhonon, phonon Boltzmann transport with three-phonon scattering and randomly sampled four-phonon processes, after a fit of force constants to given forces (14 atoms, 539 three-phonon q-points): 5.5 min on 16 vCPUs (AMD EPYC).", "Together these used 4.8 vCPU-hours."]}}